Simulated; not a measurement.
{"formula": "K3La3HfSe8", "space_group": "R-3m", "property": "band gap", "method": {"name": "HSE06, without phonons or spin–orbit coupling, but for the values that name the coupling", "program": "dft", "known_error": "In our tests on 150 semiconductors to which it gave 1 to 4 eV, HSE06 missed the measured gap by 0.3 eV on average, and was up to about 1 eV too narrow in ionic ones."}, "notes": ["The change that spin–orbit coupling makes to the gap is from HSE06 made self-consistent with it.", "In our tests on 16 gaps under 4 eV, HSE06 with the coupling was 0.2 eV narrower than measured on average, and it can be 1 eV narrower in an ionic crystal."], "values": {"band_gap_eV": 2.51, "gap_type": "direct", "valence_top_at": "Γ", "conduction_bottom_at": "Γ", "least_direct_gap_eV": 2.51, "band_gap_with_spin_orbit_eV": 2.35, "least_direct_gap_with_spin_orbit_eV": 2.35}, "structure": {"cell": {"a": 8.575, "c": 22.942}, "sites": [["K", "9d", 0.5, 0, 0.5], ["La", "9e", 0.5, 0, 0], ["Hf", "3a", 0, 0, 0], ["Se", "6c", 0, 0, 0.2607], ["Se", "18h", 0.1512, 0.8488, 0.0668]], "relaxed_in": "r²SCAN+rVV10", "starting_structure": "a calculated one from the Alexandria database"}, "ground_state": {"method": "r²SCAN+rVV10", "program": "dft", "energy_above_hull_meV_per_atom": 29, "band_gap_eV": 2.1, "band_gap_with_spin_orbit_eV": 1.96, "magnetic_order": "none"}, "run_times": {"this_property": ["HSE06 single point with band energies (15 atoms, 25 k-points, bands at 3 k-points): 49 s on 16 vCPUs (Intel Xeon).", "HSE06 single point (15 atoms, 2×2×2 k-mesh): 10 s on 16 vCPUs (Intel Xeon).", "HSE06+SOC single point (15 atoms, 2×2×2 k-mesh): 84 s on 16 vCPUs (Intel Xeon).", "Together these used 38 vCPU-minutes."]}}